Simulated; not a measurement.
{"formula": "CdZn3O4", "space_group": "Pmn2_1", "property": "point defect", "of": {"defect": "Al on Zn's site", "site": ["Zn", "2a", 0, 0.8226, 0.4986]}, "method": {"name": "r²SCAN supercell at one k-point, searched from several starting structures in PBEsol, relaxed in VASP, given its energies by single points in our DFT code, corrected for its size, and set against HSE06's band edges", "program": "VASP 6.6.1 for the supercells' structures, with our DFT code for their energies, our DFT code for the band edges and the permittivity, and pydefect 0.10.1 for the correction", "known_error": "Twenty donors' levels were 0.15 eV from measured ones on average, but the seven deeper than 0.1 eV were 0.4 off and the worst 1.4; formation energies were 0.5 eV off for Schottky and Frenkel pairs, nearly all in halides, and a like calculation of neutral oxygen vacancies was 0.8 eV off. All those tests but the oxygen vacancies' had VASP's energies for the supercells, and not our DFT code's. The cells weren't relaxed again in our DFT code, which would usually change the energies only slightly."}, "notes": ["Charges from +1 to −1 were calculated, in a supercell of 64 atoms whose images lie 10.3 Å apart. There, at one mean-value k-point, away from Γ, VASP relaxed eleven defect structures with PBEsol, and then, with r²SCAN, the best at each charge that the defect held. A relaxation stops, often at its first step in the second functional, once it is predicted to gain under 4 meV more in the first or 8 meV in the second, and that gain is counted. One that runs out of steps may have up to 50 meV left. The size correction (after Kumagai and Oba) uses a static permittivity of 9.7 to 10.6 by axis. Of two sites it is on the one that is lowest at a charge of +1, by 0.07 eV in PBEsol. Its other charges were started only there, and on another site its levels may differ.", "Only the nearest neighbours are listed, so longer bonds may be left out.", "The remaining notes are on the crystal's structure and ground state.", "The gap of an oxide of Zn, Cd, In or tetravalent Sn in r²SCAN is often half the real one."], "caution": "Some of these results are doubtful; see the notes after them.", "structure": {"cell": {"a": 6.657, "b": 5.757, "c": 5.338}, "sites": [["Cd", "2a", 0, 0.1637, 0], ["Zn", "2a", 0, 0.8226, 0.4986], ["Zn", "4b", 0.2486, 0.3361, 0.5005], ["O", "2a", 0, 0.1585, 0.583], ["O", "2a", 0, 0.8025, 0.129], ["O", "4b", 0.2325, 0.6545, 0.6319]], "relaxed_in": "r²SCAN", "starting_structure": "a calculated one from the Alexandria database"}, "values": {"host_band_gap_eV": 1.99, "stable_charges": [1, 0], "further_charges_may_be_stable": true, "transition_levels": [{"charges": "+1/0", "above_valence_band_eV": 1.96, "below_conduction_band_eV": 0.02, "kind": "shallow donor"}], "formation_energy_with_fermi_level_at_valence_band_top_eV": {"+1": -2.0, "0": -0.04}, "formation_energy_with_fermi_level_in_mid_gap_eV": -1.01, "growth_for_these_energies": {"favours_the_defect": "most", "chemical_potentials_from_elements_at_0_K_eV": {"Al": -4.73, "Zn": -0.76}, "in_equilibrium_with": ["the phases into which the crystal would decompose, in its place", "elemental Cd", "solid CdO from the Materials Project", "solid ZnO from the Materials Project", "solid ZnAl₂O₄ from the Materials Project"]}}, "ground_state": {"method": "r²SCAN", "program": "our DFT code", "energy_above_hull_meV_per_atom": 25, "magnetic_order": "none"}, "notes_on_the_results": {"notes": ["Aligned by the mean electrostatic potential, HSE06's valence-band top lies 0.86 eV below r²SCAN's, and its conduction-band bottom 0.34 eV above r²SCAN's, whose gap is 0.78 eV with the supercell's settings. Unless it is said below, a deep level stays put while those edges move, so its depth changes by that edge's shift.", "The formation energies and levels are from single points in our DFT code with r²SCAN, at the same k-point, on the structures that VASP relaxed: the perfect cell's and the defect's at a charge of +1. The elements' energies are our DFT code's too, as the chemical potentials are. The structures, the spins, the orbitals that decide which states count and the band masses are VASP's. So are r²SCAN's own gap and band edges above.", "The level (+1/0) is shallow: no deeper state of its electron was found by a search that began in PBEsol, and a hydrogen-like model with a calculated band mass of 0.17 free-electron masses binds it by roughly 0.023 eV.", "At a charge of +1, it has 4 O at 1.79 Å, where Zn had 4 O at 1.96 to 1.99 Å.", "These energies put the crystal 25 meV per atom above its competing phases of other formulas, which is within the functional's error, so it is taken as level with them, which narrows the chemical potentials' range or fixes them.", "At a charge of −1 the extra electrons spread widely from each of the search's usual starting structures that settled in PBEsol, whose conduction band lies too low. So four distorted starting structures were relaxed again at a k-point where that band lies 1.00 eV higher. None gave a settled structure with those electrons localised in the gap. A DX centre isn't ruled out.", "O₂ is taken as no richer than at 1000 K and 1 bar, and all else is at 0 K. When neutral it costs about nothing, so it mixes freely with the host.", "The remaining notes are on the crystal's structure and ground state.", "Learned potentials relaxed some other structures of this formula and put them higher, and DFT didn't calculate them, so one may still be lower."]}, "run_times": {"this_property": ["Our DFT code, r²SCAN single point (16 atoms, 48 k-points): 13 s on 4 vCPUs (Intel Xeon).", "Our DFT code, HSE06 single point (16 atoms, 90 k-points): 2.0 min on 16 vCPUs (Intel Xeon).", "Our DFT code, r²SCAN single point with band energies (16 atoms, 108 k-points, bands at 4 k-points): 26 s on 4 vCPUs (Intel Xeon).", "Our DFT code, r²SCAN DFPT Γ-point phonons, permittivity and Born charges with their ground state (16 atoms, 200 k-points, 990-point k-mesh for the density and further k-points of its own for the field's response): 4.9 min on 16 vCPUs (AMD EPYC).", "pydefect, finite-size charge corrections, 10 runs: 2 to 3 s each on 4 vCPUs (AMD EPYC), summing to 22 s.", "Our DFT code, r²SCAN single point, 2 runs (64 atoms, 1 k-point): 21 s (charged cell) and 24 s on 4 vCPUs (Intel Xeon).", "Its runs, timed or not, include those on the perfect crystal, and any on an element, but not those behind its hull of competing phases."]}}